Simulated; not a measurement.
{"formula": "Y3CoB7", "space_group": "Cmcm", "property": "orbital make-up of the electronic states", "method": {"name": "r²SCAN, with Löwdin's projections of the states", "program": "our DFT code", "known_error": "In our tests on 61 crystals, our DFT code and VASP agreed within 0.05 eV on a centre and 1 point on a share nine times in ten, but another choice of orbitals often changes a share by 10 to 60% of itself, and typically moves a centre by 0.1 eV, or by 0.3 for an early metal's d and 0.7 for a metal's p."}, "notes": ["Our DFT code projects the states on free atoms' orbitals, made orthogonal by Löwdin's method, and our own script averages over energy, so counts and shares are approximate.", "A shell's centre is the mean energy of the middle 80% of its filled states, over all its element's atoms, and its marks are the means around their 10% and 90% points. Its count includes its share of the bonds, so a formally empty shell has one too.", "Energies are from the Fermi level, and states are counted down to −12 eV, or −17 for Y 4d and B 2p. A shell may have gaps between its marks, so its centre is a mean and needn't be a level. Weight in a distant band can pull a mark far out, and the centre too.", "Densities of states are of both spins, and are converged to about 5%, except beside narrow peaks and in dips. Those at the Fermi level are averaged over about 0.1 eV, so beside a steep edge they take in its tail.", "The rest of the states lies in shells that aren't named, such as most elements' outer s, or in no orbital, as between the atoms. Most metals' empty p shells aren't projected on, so their neighbours' counts and shares take in part of that weight.", "The d shell of Y is wide enough to take in part of the neighbours' states, so its weight in the filled states and at the Fermi level can be too high.", "The remaining notes are on the crystal's structure and ground state.", "r²SCAN puts the magnetic metals Cr, Fe and Co too low in energy beside many of their compounds, so one that has been made can seem unstable, most of all where that element is among its competing phases.", "r²SCAN can give a metal moments that are too large, or that the real one lacks, and can choose the wrong order."], "values": {"filled_shells": {"Y 4d": {"electrons_per_atom": 2.1, "centre_eV": -3.28, "lower_mark_eV": -8.7, "upper_mark_eV": -0.4}, "Co 3d": {"electrons_per_atom": 7.7, "centre_eV": -2.57, "lower_mark_eV": -4.6, "upper_mark_eV": -1.2}, "B 2p": {"electrons_per_atom": 2.5, "centre_eV": -4.06, "lower_mark_eV": -8.6, "upper_mark_eV": -1.5}}, "states_at_the_fermi_level_per_eV_per_atom": 0.22, "mean_states_per_eV_per_atom_in_ranges_from_the_fermi_level": {"−1.5 to 0 eV": 0.25, "−0.3 to 0 eV": 0.29, "0 to 0.3 eV": 0.27, "0 to 1.5 eV": 0.32}, "shares_at_the_fermi_level_percent": {"Y 4d": 44, "B 2p": 27, "Co 3d": 23, "the rest": 5}, "states_at_the_fermi_level_per_eV_per_atom_of_its_element": {"Y 4d": 0.35, "Co 3d": 0.56, "B 2p": 0.093}}, "structure": {"cell": {"a": 3.41, "b": 15.74, "c": 9.336}, "sites": [["Y", "4c", 0, 0.2438, 0.25], ["Y", "8f", 0, 0.1053, 0.5609], ["Co", "4c", 0, 0.0545, 0.25], ["B", "4c", 0, 0.4611, 0.25], ["B", "8f", 0, 0.2724, 0.5332], ["B", "8f", 0, 0.3705, 0.6531], ["B", "8f", 0, 0.4782, 0.5981]], "relaxed_in": "r²SCAN", "starting_structure": "a calculated one from the Alexandria database"}, "ground_state": {"method": "r²SCAN", "program": "our DFT code", "energy_above_hull_meV_per_atom": 44, "magnetic_order": "antiferromagnetic"}, "notes_on_the_results": {"notes": ["Within 1.5 eV of the Fermi level the density of states, per eV and atom and averaged over about 0.1 eV, is highest (0.42) at +0.40 eV. Within 1.5 eV of the Fermi level it is lowest (0.15) at −1.00 eV."]}, "run_times": {"this_property": ["Our DFT code, r²SCAN single point with density of states (22 atoms, 484 k-points, 2,800-point k-mesh for the density of states, spin-polarised): 7.3 min on 16 vCPUs (AMD EPYC)."]}}